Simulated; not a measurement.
{"formula": "La2YCu9", "space_group": "R-3m", "property": "orbital make-up of the electronic states", "method": {"name": "r²SCAN, with Löwdin's projections of the states", "program": "our DFT code", "known_error": "In our tests on 61 crystals, our DFT code and VASP agreed within 0.05 eV on a centre and 1 point on a share nine times in ten, but another choice of orbitals often changes a share by 10 to 60% of itself, and typically moves a centre by 0.1 eV, or by 0.3 for an early metal's d and 0.7 for a metal's p."}, "notes": ["Our DFT code projects the states on free atoms' orbitals, made orthogonal by Löwdin's method, and our own script averages over energy, so counts and shares are approximate.", "A shell's centre is the mean energy of the middle 80% of its filled states, over all its element's atoms, and its marks are the means around their 10% and 90% points. Its count includes its share of the bonds, so a formally empty shell has one too.", "Energies are from the Fermi level, and states are counted down to −12 eV, or −17 for La 5d and Y 4d. A shell may have gaps between its marks, so its centre is a mean and needn't be a level. Weight in a distant band can pull a mark far out, and the centre too.", "Densities of states are of both spins, and are converged to about 5%, except beside narrow peaks and in dips. Those at the Fermi level are averaged over about 0.1 eV, so beside a steep edge they take in its tail.", "The rest of the states lies in shells that aren't named, such as most elements' outer s, or in no orbital, as between the atoms. Most metals' empty p shells aren't projected on, so their neighbours' counts and shares take in part of that weight.", "The d shells of La and Y are wide enough to take in part of the neighbours' states, so their weight in the filled states and at the Fermi level can be too high.", "The f shell of La is empty in the free atom, so its count is mixed in from other states, and its weight in the filled states and at the Fermi level depends much on the projection."], "structure": {"cell": {"a": 5.156, "c": 25.536}, "sites": [["La", "6c", 0, 0, 0.1423], ["Y", "3a", 0, 0, 0], ["Cu", "3b", 0, 0, 0.5], ["Cu", "6c", 0, 0, 0.3312], ["Cu", "18h", 0.1634, 0.8366, 0.4113]], "relaxed_in": "r²SCAN", "starting_structure": "a calculated one from the Alexandria database"}, "values": {"filled_shells": {"La 5d": {"electrons_per_atom": 2.7, "centre_eV": -2.43, "lower_mark_eV": -5.2, "upper_mark_eV": -0.3}, "La 4f": {"electrons_per_atom": 0.2, "centre_eV": -1.93, "lower_mark_eV": -4.1, "upper_mark_eV": -0.2}, "Y 4d": {"electrons_per_atom": 2.1, "centre_eV": -2.61, "lower_mark_eV": -5.5, "upper_mark_eV": -0.2}, "Cu 3d": {"electrons_per_atom": 9.7, "centre_eV": -3.22, "lower_mark_eV": -4.2, "upper_mark_eV": -2.2}}, "states_at_the_fermi_level_per_eV_per_atom": 0.6, "mean_states_per_eV_per_atom_in_ranges_from_the_fermi_level": {"−1.5 to 0 eV": 0.47, "−0.3 to 0 eV": 0.46, "0 to 0.3 eV": 0.72, "0 to 1.5 eV": 0.64}, "shares_at_the_fermi_level_percent": {"La 5d": 33, "Y 4d": 18, "Cu 3d": 15, "La 4f": 5, "the rest": 30}, "states_at_the_fermi_level_per_eV_per_atom_of_its_element": {"La 5d": 1.19, "La 4f": 0.16, "Y 4d": 1.28, "Cu 3d": 0.12}}, "ground_state": {"method": "r²SCAN", "program": "our DFT code", "energy_above_hull_meV_per_atom": 67, "magnetic_order": "none"}, "notes_on_the_results": {"notes": ["Within 1.5 eV of the Fermi level the density of states, per eV and atom and averaged over about 0.1 eV, is highest (0.75) at +0.15 eV. Within 1.5 eV of the Fermi level it is lowest (0.26) at −1.45 eV."]}, "run_times": {"this_property": ["Our DFT code, r²SCAN single point with density of states (12 atoms, 8×8×8 k-mesh, 15×15×15 k-mesh for the density of states): 66 s on 16 vCPUs (Intel Xeon)."]}}